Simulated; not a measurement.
{"formula": "Ag4PdF7", "space_group": "P1", "property": "orbital make-up of the electronic states", "method": {"name": "r²SCAN, with Löwdin's projections of the states", "program": "our DFT code", "known_error": "In our tests on 61 crystals, our DFT code and VASP agreed within 0.05 eV on a centre and 1 point on a share nine times in ten, but another choice of orbitals often changes a share by 10 to 60% of itself, and typically moves a centre by 0.1 eV, or by 0.3 for an early metal's d and 0.7 for a metal's p."}, "notes": ["Our DFT code projects the states on free atoms' orbitals, made orthogonal by Löwdin's method, and our own script averages over energy, so counts and shares are approximate.", "A shell's centre is the mean energy of the middle 80% of its filled states, over all its element's atoms, and its marks are the means around their 10% and 90% points. Its count includes its share of the bonds, so a formally empty shell has one too.", "What a shell has below the lowest energy that is counted, as in the 2s bands of N, O and F, is left out, so its count can be short.", "Energies are from the valence-band top, and states are counted down to −12 eV. A shell may have gaps between its marks, so its centre is a mean and needn't be a level. Weight in a distant band can pull a mark far out, and the centre too.", "The shares of the highest filled and the lowest empty state are means over any states that are degenerate with them. Those within 0.3 eV can differ, since a flatter band nearby can outweigh that state.", "The rest of the states lies in shells that aren't named, such as most elements' outer s, or in no orbital, as between the atoms. Most metals' empty p shells aren't projected on, so their neighbours' counts and shares take in part of that weight.", "The remaining notes are on the crystal's structure and ground state.", "r²SCAN can choose the wrong magnetic order, or give one to a crystal that really has none."], "caution": "The crystal's structure or ground state is in some doubt; see the notes after the results.", "values": {"filled_shells": {"Ag 4d": {"electrons_per_atom": 9.8, "centre_eV": -1.49, "lower_mark_eV": -4.1, "upper_mark_eV": -0.5}, "Pd 4d": {"electrons_per_atom": 8.3, "centre_eV": -2.07, "lower_mark_eV": -5.5, "upper_mark_eV": -0.6}, "F 2p": {"electrons_per_atom": 5.7, "centre_eV": -4.13, "lower_mark_eV": -5.6, "upper_mark_eV": -1.3}}, "shares_within_0.3_eV_of_the_valence_band_top_percent": {"Ag 4d": 51, "F 2p": 31, "Pd 4d": 16, "the rest": 2}, "shares_within_0.3_eV_of_the_conduction_band_bottom_percent": {"Ag 4d": 55, "F 2p": 37, "Pd 4d": 6, "the rest": 3}, "shares_of_the_highest_filled_state_percent": {"F 2p": 37, "Pd 4d": 34, "Ag 4d": 27, "the rest": 2}, "shares_of_the_lowest_empty_state_percent": {"Ag 4d": 59, "F 2p": 34, "Pd 4d": 3, "the rest": 4}, "other_spins_edge_below_the_valence_band_top_eV": 0.03, "other_spins_edge_above_the_conduction_band_bottom_eV": 0.99, "top_and_bottom_have_opposite_spins": false}, "structure": {"cell": {"a": 3.258, "b": 5.767, "c": 9.693, "alpha": 72.96, "beta": 81.81, "gamma": 83.55}, "sites": [["Ag", "1a", 0, 0, 0], ["Ag", "1a", 0.0721, 0.5686, 0.8119], ["Ag", "1a", 0.3186, 0.8503, 0.3872], ["Ag", "1a", 0.6452, 0.4347, 0.184], ["Pd", "1a", 0.6856, 0.211, 0.6048], ["F", "1a", 0.1483, 0.4775, 0.5658], ["F", "1a", 0.2242, 0.9471, 0.6417], ["F", "1a", 0.3614, 0.1584, 0.1388], ["F", "1a", 0.5274, 0.678, 0.9733], ["F", "1a", 0.5933, 0.2394, 0.8202], ["F", "1a", 0.7556, 0.1856, 0.3901], ["F", "1a", 0.9366, 0.6956, 0.2447]], "relaxed_in": "r²SCAN", "starting_structure": "a calculated one from the Alexandria database"}, "ground_state": {"method": "r²SCAN", "program": "our DFT code", "energy_above_hull_meV_per_atom": 33, "magnetic_order": "ferrimagnetic", "kind_of_order_is_decided_in_this_method": false}, "notes_on_the_results": {"notes": ["The remaining notes are on the crystal's structure and ground state.", "The crystal's relaxation began in space group Cm with 12 atoms in the primitive cell, and didn't keep that symmetry.", "The magnetic order is undecided, since the lowest states are too close to rank with confidence.", "The gap depends on the order: in r²SCAN and on the same k-points, another state, with opposed spins and no net moment, has a gap that is 0.12 eV wider.", "Without a U, the gap in r²SCAN of a compound with moments on an open d shell can be several times too narrow."]}, "run_times": {"this_property": ["Our DFT code, r²SCAN single point with density of states (48 atoms, 60 k-points, 300-point k-mesh for the density of states, spin-polarised): 24 min on 16 vCPUs (AMD EPYC)."]}}